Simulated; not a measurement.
{"formula": "PbCdOCl2", "space_group": "P2_1/c", "property": "orbital make-up of the electronic states", "method": {"name": "r²SCAN, with Löwdin's projections of the states", "program": "our DFT code", "known_error": "In our tests on 61 crystals, our DFT code and VASP agreed within 0.05 eV on a centre and 1 point on a share nine times in ten, but another choice of orbitals often changes a share by 10 to 60% of itself, and typically moves a centre by 0.1 eV, or by 0.3 for an early metal's d and 0.7 for a metal's p."}, "notes": ["Our DFT code projects the states on free atoms' orbitals, made orthogonal by Löwdin's method, and our own script averages over energy, so counts and shares are approximate.", "A shell's centre is the mean energy of the middle 80% of its filled states, over all its element's atoms, and its marks are the means around their 10% and 90% points. Its count includes its share of the bonds, so a formally empty shell has one too.", "What a shell has below the lowest energy that is counted, as in the 2s bands of N, O and F, is left out, so its count can be short.", "In our tests against measurement (in arXiv:1505.05245 and arXiv:2007.11150), r²SCAN put the d states of Zn and Cd 1.6 to 3.2 eV too high.", "Energies are from the valence-band top, and states are counted down to −12 eV, or −17 for Pb 6s and Cd 4d. A shell may have gaps between its marks, so its centre is a mean and needn't be a level. Weight in a distant band can pull a mark far out, and the centre too.", "The shares of the highest filled and the lowest empty state are means over any states that are degenerate with them. Those within 0.3 eV can differ, since a flatter band nearby can outweigh that state.", "These states are calculated without spin–orbit coupling, which would split Pb 6p.", "The remaining notes are on the crystal's structure and ground state.", "The gap in r²SCAN is typically 20 to 30% too narrow, by our tests.", "With spin–orbit coupling a gap in r²SCAN is usually too narrow, so it needn't be nearer the real one than the gap without."], "caution": "Some of these results are doubtful; see the notes after them.", "structure": {"cell": {"a": 6.37, "b": 12.135, "c": 5.972, "beta": 95.63}, "sites": [["Pb", "4e", 0.1719, 0.1444, 0.3228], ["Cd", "4e", 0.4676, 0.6514, 0.6263], ["O", "4e", 0.3518, 0.2456, 0.5933], ["Cl", "4e", 0.0892, 0.6565, 0.7091], ["Cl", "4e", 0.3792, 0.5389, 0.2353]], "relaxed_in": "r²SCAN", "starting_structure": "a calculated one from the Open Quantum Materials Database"}, "values": {"filled_shells": {"Pb 6s": {"electrons_per_atom": 1.9, "centre_eV": -5.33, "lower_mark_eV": -7.3, "upper_mark_eV": -0.4}, "Pb 6p": {"electrons_per_atom": 1.0, "centre_eV": -2.04, "lower_mark_eV": -3.8, "upper_mark_eV": -0.3}, "Cd 4d": {"electrons_per_atom": 10.0, "centre_eV": -6.66, "lower_mark_eV": -7.0, "upper_mark_eV": -5.6}, "O 2p": {"electrons_per_atom": 5.1, "centre_eV": -1.65, "lower_mark_eV": -5.3, "upper_mark_eV": -0.2}, "Cl 3p": {"electrons_per_atom": 5.6, "centre_eV": -1.88, "lower_mark_eV": -3.7, "upper_mark_eV": -0.8}}, "shares_within_0.3_eV_of_the_valence_band_top_percent": {"O 2p": 52, "Cl 3p": 24, "Pb 6s": 12, "Pb 6p": 7, "Cd 4d": 4, "the rest": 2}, "shares_within_0.3_eV_of_the_conduction_band_bottom_percent": {"Pb 6p": 35, "Cl 3p": 10, "O 2p": 5, "Pb 6s": 1, "the rest": 50}, "shares_of_the_highest_filled_state_percent": {"Cl 3p": 35, "O 2p": 32, "Pb 6s": 20, "Pb 6p": 10, "Cd 4d": 1, "the rest": 1}, "shares_of_the_lowest_empty_state_percent": {"Pb 6p": 55, "O 2p": 7, "Cl 3p": 7, "the rest": 30}}, "ground_state": {"method": "r²SCAN", "program": "our DFT code", "energy_above_hull_meV_per_atom": 1, "magnetic_order": "none"}, "notes_on_the_results": {"notes": ["The rest of the states lies in shells that aren't named, such as most elements' outer s, or in no orbital, as between the atoms. At the conduction-band bottom it is so large that the named shells are a poor description. Most metals' empty p shells aren't projected on, so their neighbours' counts and shares take in part of that weight."]}, "run_times": {"this_property": ["Our DFT code, r²SCAN single point with density of states (20 atoms, 60 k-points, 450-point k-mesh for the density of states): 59 s on 16 vCPUs (AMD EPYC)."]}}